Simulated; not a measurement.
{"layers_of": "O", "formula": "O", "series": "Only the coverage changes.", "face": "Mo₃Si(110)", "about": "Part of a network of reactions for the thermal atomic layer deposition of Mo3Si on itself. The slab was cut from the crystal at rev-vdW-DF2's lattice (a = 4.891 Å), and is 6.7 Å thick, with its lowest 44% of atoms held and Si outermost. In rev-vdW-DF2 it had the lowest surface energy of 15 endings of 5 low-index faces that aren't polar, each in its smallest cell, at chemical potentials midway between those of the film's equilibria with its two neighbouring solids. In rev-vdW-DF2's tests of this slab with Cl, CO and an adatom, a finer k-mesh than the energies' moved an energy of adsorption by up to 0.008 eV (0.5%), a wider cell (where the site was the same) by 0.005 eV (0.3%), and more held layers by 0.05 eV (3.1%), where the percentages are of those energies' mean size.", "method": "Plane-wave PAW DFT in our DFT code. rev-vdW-DF2 made the structures and vibrations, from starts that learned potentials proposed, and r²SCAN+rVV10, optB88-vdW and RPBE are single points on those structures. optB88-vdW is close kin to rev-vdW-DF2, so their agreement shows little. RPBE has no dispersion, so it binds large fragments too weakly, to the slab and to each other. A star marks what is adsorbed. Energies are electronic, with no zero-point energy unless they say so. PET-MAD ran with D3 dispersion. The slab is Mo48Si24, with its lowest 32 atoms held, in a cell of 1.35 nm² by 22.5 Å, with a dipole correction. Its k-mesh is 2×2 shifted for structures and 3×3 shifted for energies, which are extrapolated from a Gaussian smearing of 0.2 eV. Each energy had a search for lower electronic states. rev-vdW-DF2's also tested for a magnet, and the other methods have spin only where it found one. Each layer is the lowest that was found with every copy whole and touching the slab, and with no atom of the slab over about 1.8 Å from its site. It has to repeat with the cell, so an order that doesn't fit is missed. Copies may not come within bonding distance, of about 1.25 single bonds, except by metal, Si or B atoms, or as bare P. Nothing here tests a layer against breaking up, or against a compound of the film.", "known_errors": ["Against 9 binding energies of H, O and small molecules on Ru, Rh and Ir, derived from measurements, the mean absolute error was 0.33 eV (29% of the mean size) in rev-vdW-DF2, 0.49 (43%) in r²SCAN+rVV10, 0.33 (29%) in optB88-vdW and 0.29 (25%) in RPBE. In rev-vdW-DF2, all of them were too strong. RPBE's error is mostly that of NH₃ and two alkanes, which it binds too weakly or not at all. In rev-vdW-DF2, 7 differences between them of over 0.2 eV (0.61 on average) were 25% off, and 100% had the right sign. So rev-vdW-DF2 missed our pass mark (0.2 eV and 25%, with differences under 50% off and 85% right in sign). Trends between faces are barely tested. No measured case had a halogen, a precursor or a large ligand, or was on Mo or a compound.", "Against the 7 densest layers seen in vacuum on Ru and Rh, the mean absolute error was 0.10 of a layer (17% of the mean size) in rev-vdW-DF2, 0.14 (23%) in r²SCAN+rVV10, 0.10 (17%) in optB88-vdW and 0.08 (14%) in RPBE. Ours end where one more molecule binds by under 30 kT, partly at assumed temperatures, and Cl's and Br's were 56% and 31% too dense in rev-vdW-DF2, though slow sticking may limit the measured ones. Against 2 measured falls of binding with coverage on Ru, the mean absolute error was 0.18 eV (41% of the mean size) in rev-vdW-DF2, 0.15 (34%) in r²SCAN+rVV10, 0.18 (40%) in optB88-vdW and 0.07 (16%) in RPBE. So rev-vdW-DF2 met our pass mark (20% in the layers, and 0.2 eV and 50% in the falls). No measured case was of a large ligand, or on Mo or a compound.", "For 42 random fragments and faces, a search twice as long from another seed differed by 0.010 eV a copy on average over 216 counts (4% of their mean change with coverage), and 0.24 at worst, where no atom of the slab had moved by over 0.8 Å. Where one had, it was 0.037 eV a copy on average over 69 counts (11% of their mean change with coverage), and 0.23 at worst.", "In 54 random cases with no spin in the narrower cells, VASP's r²SCAN+rVV10 gave the changes in a copy's mean energy with coverage within 0.011 eV of this program's on average (2.4% of their mean size), and 0.05 eV at worst."], "search": "At each count the learned potential PET-MAD began 64 to 112 relaxations, of ordered and random arrangements and of changes to the lowest. Another learned potential also ranked the lowest, with short anneals. DFT relaxed up to 4 of each count, and a lower one may exist.", "reaction": "½ O2(g) → O*", "how_to_read": "A further copy's energy is the mean for those added since the row before. Structures have z from the clean slab's highest atom. Only the last listed copy vibrates, with everything else still, and it needn't be a typical one.", "clean_face_in_rev-vdW-DF2": {"sides_Å": [[11.98, 0.0], [-3.99, 11.3]], "repeats_of_its_smallest_cell": 4, "work_function_eV": 4.7, "highest_atoms_Å": "Mo 9.42 0.62 -2.37; Mo 5.43 3.44 -2.37; Mo -2.56 9.09 -2.37; Mo 1.44 6.27 -2.37; Mo 6.55 0.79 -2.37; Mo 2.56 3.61 -2.37; Mo 6.55 9.26 -2.37; Mo -1.44 6.44 -2.37; Mo 3.99 7.77 -1.53; Mo 0.00 10.59 -1.53; Mo 7.99 4.94 -1.53; Mo 0.00 2.12 -1.53; Mo 2.00 9.18 -1.52; Mo 2.00 0.71 -1.53; Mo 5.99 6.35 -1.53; Mo 9.98 3.53 -1.53; Mo 4.45 10.52 -0.58; Mo 4.45 2.05 -0.58; Mo 8.44 7.70 -0.58; Mo 0.45 4.88 -0.58; Mo 7.53 2.18 -0.58; Mo 3.54 5.01 -0.58; Mo 7.53 10.66 -0.58; Mo -0.45 7.83 -0.58; Si 6.04 0.06 0.00; Si 2.04 2.89 0.00; Si 6.04 8.54 0.00; Si -1.95 5.71 0.00; Si 1.95 7.00 0.00; Si -2.04 9.82 0.00; Si 5.94 4.17 0.00; Si 9.94 1.35 0.00"}, "layers": [{"copies": 1, "per_nm²": 0.7, "each_further_copy_eV": {"rev-vdW-DF2": -3.09, "r²SCAN+rVV10": -3.09, "optB88-vdW": -3.15, "RPBE": -2.62, "range": "0.53 eV, 18% of their mean size (0.06 eV without RPBE)", "signs": "agree"}, "in_rev-vdW-DF2": {"copies_by_their_bonds": {"O to 2 Mo and 1 Si": 1}, "bonds_to_the_slab_Å": {"O–Mo": "2.14 to 2.28", "O–Si": "1.70"}, "mean_bader_charge_e": -1.35, "work_function_eV": 4.8, "largest_move_of_a_slab_atom_Å": 0.17, "the_last_copy's_wavenumbers_cm-1": "244 353 597", "structure_Å": "O 6.07 2.89 0.91"}}, {"copies": 4, "per_nm²": 3.0, "each_further_copy_eV": {"rev-vdW-DF2": -3.26, "r²SCAN+rVV10": -3.33, "optB88-vdW": -3.32, "RPBE": -2.76, "range": "0.57 eV, 18% of their mean size (0.07 eV without RPBE)", "signs": "agree"}, "mean_of_all_copies_eV": {"rev-vdW-DF2": -3.21, "r²SCAN+rVV10": -3.27, "optB88-vdW": -3.27, "RPBE": -2.73}, "in_rev-vdW-DF2": {"copies_by_their_bonds": {"O to 2 Mo and 1 Si": 4}, "bonds_to_the_slab_Å": {"O–Mo": "2.06 to 2.50", "O–Si": "1.65 to 1.70"}, "to_the_nearest_other_copy_Å": "2.79 to 2.83", "mean_bader_charge_e": -1.35, "work_function_eV": 5.02, "largest_move_of_a_slab_atom_Å": 0.19, "the_last_copy's_wavenumbers_cm-1": "182 415 661", "structure_Å": "O 7.33 0.51 0.90; O 10.09 0.08 0.90; O 7.28 8.81 0.90; O 4.55 0.42 0.62"}}, {"copies": 8, "per_nm²": 5.9, "each_further_copy_eV": {"rev-vdW-DF2": -3.26, "r²SCAN+rVV10": -3.35, "optB88-vdW": -3.32, "RPBE": -2.76, "range": "0.59 eV, 19% of their mean size (0.09 eV without RPBE)", "signs": "agree"}, "mean_of_all_copies_eV": {"rev-vdW-DF2": -3.24, "r²SCAN+rVV10": -3.31, "optB88-vdW": -3.3, "RPBE": -2.74}, "in_rev-vdW-DF2": {"copies_by_their_bonds": {"O to 2 Mo and 1 Si": 8}, "bonds_to_the_slab_Å": {"O–Mo": "2.07 to 2.51", "O–Si": "1.65 to 1.69"}, "to_the_nearest_other_copy_Å": "2.77 to 2.85", "mean_bader_charge_e": -1.35, "work_function_eV": 5.3, "largest_move_of_a_slab_atom_Å": 0.24, "the_last_copy's_wavenumbers_cm-1": "182 412 670", "structure_Å": "O 10.05 0.00 0.92; O 1.96 5.63 0.90; O 6.01 2.95 0.90; O 7.29 0.44 0.86; O 3.23 3.17 0.88; O 9.18 2.70 0.57; O 7.22 8.76 0.89; O 1.08 8.30 0.64"}}, {"copies": 12, "per_nm²": 8.9, "each_further_copy_eV": {"rev-vdW-DF2": -3.21, "r²SCAN+rVV10": -3.34, "optB88-vdW": -3.27, "RPBE": -2.7, "range": "0.64 eV, 20% of their mean size (0.13 eV without RPBE)", "signs": "agree"}, "mean_of_all_copies_eV": {"rev-vdW-DF2": -3.23, "r²SCAN+rVV10": -3.32, "optB88-vdW": -3.29, "RPBE": -2.73}, "in_rev-vdW-DF2": {"copies_by_their_bonds": {"O to 2 Mo and 1 Si": 12}, "bonds_to_the_slab_Å": {"O–Mo": "2.12 to 2.36", "O–Si": "1.64 to 1.68"}, "to_the_nearest_other_copy_Å": "2.75 to 2.87", "mean_bader_charge_e": -1.34, "work_function_eV": 5.59, "largest_move_of_a_slab_atom_Å": 0.26, "the_last_copy's_wavenumbers_cm-1": "280 392 636", "structure_Å": "O 2.09 5.69 0.91; O 7.20 8.82 0.89; O -1.98 8.57 0.89; O 3.21 3.17 0.89; O 10.07 0.04 0.91; O 1.20 8.39 0.56; O -0.63 6.12 0.88; O 9.18 2.74 0.56; O 7.36 0.47 0.88; O 4.53 0.31 0.58; O 8.52 5.96 0.58; O 6.01 2.92 0.89"}}, {"copies": 16, "per_nm²": 11.8, "mean_of_all_copies_eV": {"rev-vdW-DF2": -3.27, "r²SCAN+rVV10": -3.37, "optB88-vdW": -3.35, "RPBE": -2.76}, "in_rev-vdW-DF2": {"copies_by_their_bonds": {"O to 2 Mo and 1 Si": 14, "O to 2 Si": 2}, "bonds_to_the_slab_Å": {"O–Mo": "2.09 to 2.31", "O–Si": "1.63 to 1.69"}, "to_the_nearest_other_copy_Å": "2.50 to 2.89", "mean_bader_charge_e": -1.38, "work_function_eV": 5.89, "largest_move_of_a_slab_atom_Å": 1.11, "the_last_copy_is_bonded": "O to 2 Mo and 1 Si", "the_last_copy's_wavenumbers_cm-1": "271 378 671", "structure_Å": "O 4.66 3.84 0.88; O 2.61 10.01 0.50; O 6.68 7.19 0.52; O 6.01 9.94 0.93; O -0.72 5.82 0.92; O 2.78 1.68 0.56; O -0.02 10.42 1.56; O 8.69 5.70 0.42; O 8.64 1.09 0.82; O 5.78 1.20 0.86; O -1.92 8.43 0.90; O 11.33 1.26 0.47; O -2.65 10.91 0.46; O 9.94 3.43 1.59; O 3.42 6.84 0.51; O 1.96 4.37 0.89"}}, {"copies": 20, "per_nm²": 14.8, "mean_of_all_copies_eV": {"rev-vdW-DF2": -3.19, "r²SCAN+rVV10": -3.31, "optB88-vdW": -3.27, "RPBE": -2.67}, "in_rev-vdW-DF2": {"copies_by_their_bonds": {"O to 2 Mo and 1 Si": 14, "O to 1 Mo and 1 Si": 4, "O to 2 Si": 2}, "bonds_to_the_slab_Å": {"O–Mo": "2.05 to 2.35", "O–Si": "1.59 to 1.69"}, "to_the_nearest_other_copy_Å": "2.45 to 2.82", "mean_bader_charge_e": -1.36, "work_function_eV": 6.33, "largest_move_of_a_slab_atom_Å": 1.08, "the_last_copy_is_bonded": "O to 2 Mo and 1 Si", "the_last_copy's_wavenumbers_cm-1": "352 463 676", "structure_Å": "O 0.69 3.16 0.47; O -0.77 5.86 0.86; O 0.82 7.97 1.09; O 4.62 4.72 1.13; O 3.34 2.18 1.04; O 9.92 3.48 1.58; O 2.51 9.99 0.38; O -1.86 8.62 0.84; O 6.48 7.16 0.33; O 11.21 1.19 0.45; O 4.93 9.54 1.14; O 8.69 5.89 0.42; O -0.03 10.59 1.62; O -2.48 11.24 0.39; O 7.27 3.81 0.54; O 5.86 1.23 0.81; O 7.61 9.30 0.89; O 8.62 1.09 0.88; O 1.90 5.43 0.85; O 3.56 7.22 0.33"}}, {"copies": 22, "per_nm²": 16.3, "mean_of_all_copies_eV": {"rev-vdW-DF2": -3.12, "r²SCAN+rVV10": -3.25, "optB88-vdW": -3.2, "RPBE": -2.57}, "in_rev-vdW-DF2": {"copies_by_their_bonds": {"O to 2 Mo and 1 Si": 15, "O to 1 Mo and 1 Si": 4, "O to 2 Si": 2, "O to 3 Mo and 1 Si": 1}, "bonds_to_the_slab_Å": {"O–Mo": "1.98 to 2.23", "O–Si": "1.58 to 1.75"}, "to_the_nearest_other_copy_Å": "2.19 to 2.71", "copies_under_a_slab_atom": 1, "mean_bader_charge_e": -1.36, "work_function_eV": 6.2, "largest_move_of_a_slab_atom_Å": 1.4, "the_last_copy_is_bonded": "O to 1 Mo and 1 Si", "the_last_copy's_wavenumbers_cm-1": "279 508 752", "structure_Å": "O 1.45 8.55 0.35; O 6.98 1.63 1.29; O 4.79 0.29 0.44; O 5.58 9.21 0.93; O 3.85 7.38 1.64; O 10.22 0.07 1.62; O -0.76 9.70 0.51; O 1.86 6.02 0.71; O 10.88 0.83 -0.62; O 6.44 6.80 0.46; O 9.45 2.54 0.48; O -0.86 7.13 1.26; O 4.57 3.66 0.94; O 2.61 1.46 0.34; O 7.34 4.06 0.46; O 8.40 8.86 1.11; O -3.06 11.06 0.10; O -1.03 4.48 0.50; O 8.73 5.97 0.48; O 1.87 3.83 0.77; O 0.03 2.05 1.54; O 3.25 10.29 1.14"}}, {"copies": 23, "per_nm²": 17.0, "mean_of_all_copies_eV": {"rev-vdW-DF2": -3.06, "r²SCAN+rVV10": -3.19, "optB88-vdW": -3.15, "RPBE": -2.5}, "in_rev-vdW-DF2": {"copies_by_their_bonds": {"O to 2 Mo and 1 Si": 15, "O to 1 Mo and 1 Si": 3, "O to 2 Si": 2, "O to 1 Mo and 2 Si": 1, "O to 4 Mo and 1 Si": 1, "O to 3 Mo and 1 Si": 1}, "bonds_to_the_slab_Å": {"O–Mo": "2.00 to 2.38", "O–Si": "1.59 to 1.85"}, "to_the_nearest_other_copy_Å": "2.20 to 2.76", "copies_under_a_slab_atom": 3, "mean_bader_charge_e": -1.36, "work_function_eV": 6.03, "largest_move_of_a_slab_atom_Å": 1.22, "the_last_copy_is_bonded": "O to 2 Mo and 1 Si", "the_last_copy's_wavenumbers_cm-1": "338 424 816", "structure_Å": "O 2.00 3.79 0.77; O 1.44 8.42 0.35; O 3.91 7.66 1.69; O -1.26 7.59 1.21; O 4.96 5.30 0.49; O -0.56 4.92 1.24; O 3.13 10.09 0.25; O 4.89 2.73 1.23; O 6.52 7.04 0.46; O -0.59 9.70 0.28; O 0.14 1.96 1.57; O 2.55 1.30 0.37; O 5.78 9.38 1.16; O 8.87 5.82 0.42; O 7.32 3.96 0.50; O 4.79 0.23 0.47; O 9.70 2.84 0.34; O 8.43 8.77 1.18; O 10.95 0.74 -0.55; O 9.87 0.44 1.62; O -2.78 10.49 -0.40; O 7.43 1.14 1.13; O 2.01 6.00 0.79"}}, {"copies": 24, "per_nm²": 17.7, "mean_of_all_copies_eV": {"rev-vdW-DF2": -3.0, "r²SCAN+rVV10": -3.13, "optB88-vdW": -3.08, "RPBE": -2.43}, "in_rev-vdW-DF2": {"copies_by_their_bonds": {"O to 2 Mo and 1 Si": 13, "O to 1 Mo and 1 Si": 5, "O to 3 Mo and 1 Si": 3, "O to 2 Si": 1, "O to 2 Mo and 2 Si": 1, "O to 1 Mo and 2 Si": 1}, "bonds_to_the_slab_Å": {"O–Mo": "1.96 to 2.32", "O–Si": "1.60 to 1.84"}, "to_the_nearest_other_copy_Å": "2.33 to 2.64", "copies_under_a_slab_atom": 3, "mean_bader_charge_e": -1.35, "work_function_eV": 5.92, "largest_move_of_a_slab_atom_Å": 1.32, "the_last_copy_is_bonded": "O to 2 Mo and 1 Si", "the_last_copy's_wavenumbers_cm-1": "394 457 775", "structure_Å": "O 2.59 1.68 0.48; O 1.54 8.78 0.34; O 7.63 0.92 1.10; O -2.89 11.06 0.47; O 7.26 3.98 0.45; O 4.67 4.88 1.23; O 4.85 9.47 1.23; O 1.17 3.48 -0.56; O 8.84 8.40 1.33; O 1.90 4.08 1.71; O -0.58 6.73 1.05; O 0.05 2.19 1.58; O 1.88 6.56 1.78; O 3.97 7.26 0.37; O 9.51 2.76 0.38; O 10.29 0.27 0.88; O 6.91 9.12 -0.22; O 8.75 5.86 0.47; O -0.85 4.49 0.21; O 6.41 6.92 0.37; O 5.38 2.25 1.32; O -0.76 9.56 0.49; O 2.71 10.77 -0.57; O 4.59 0.17 0.38"}}, {"copies": 28, "per_nm²": 20.7, "mean_of_all_copies_eV": {"rev-vdW-DF2": -2.9, "r²SCAN+rVV10": -3.02, "optB88-vdW": -2.99, "RPBE": -2.32}, "in_rev-vdW-DF2": {"copies_by_their_bonds": {"O to 2 Mo and 1 Si": 17, "O to 3 Mo and 1 Si": 3, "O to 1 Mo and 1 Si": 3, "O to 1 Si": 3, "O to 2 Si": 1, "O to 3 Mo": 1}, "bonds_to_the_slab_Å": {"O–Mo": "1.91 to 2.27", "O–Si": "1.52 to 1.85"}, "to_the_nearest_other_copy_Å": "2.25 to 2.80", "copies_under_a_slab_atom": 8, "mean_bader_charge_e": -1.32, "work_function_eV": 7.02, "largest_move_of_a_slab_atom_Å": 1.7, "the_last_copy_is_bonded": "O to 2 Mo and 1 Si", "the_last_copy's_wavenumbers_cm-1": "387 435 684", "structure_Å": "O 1.45 7.54 -0.47; O -2.83 8.36 1.27; O -1.45 3.99 1.68; O 1.86 5.39 0.73; O 8.80 5.86 0.41; O -0.42 9.59 0.34; O 1.75 7.75 2.38; O 3.62 7.01 0.31; O 2.23 9.67 0.41; O 1.37 3.19 -0.44; O 6.70 7.37 0.48; O 0.38 11.08 2.45; O -2.72 10.95 0.36; O 7.58 3.86 0.27; O 1.13 2.81 2.31; O 6.91 10.11 1.30; O 9.27 1.73 2.20; O -0.42 1.53 0.42; O 3.53 3.56 0.77; O 5.11 0.36 -0.29; O 9.35 2.49 -0.07; O 5.38 5.36 0.39; O 6.94 0.29 1.55; O 2.74 1.36 0.38; O 4.68 9.10 0.17; O 9.58 0.10 -0.49; O 5.81 2.55 1.13; O -0.54 6.31 0.67"}}], "denser_layers": "With 29 copies PET-MAD's relaxations left no such layer: two copies came within bonding distance (28 starts); one of the slab's atoms left its site (4 starts). DFT didn't try that count. So the last row is where the search ended, and a real layer may saturate before or after it.", "whether_the_methods_agree_on_further_copies": {"margin_eV": 0.05, "on_each_member's_sign": {"agree": 4, "disagree": 0}, "on_each_pair's_order": {"agree": 3, "disagree": 0, "too_close_to_tell": 3}}, "doubts": ["Some of these results are doubtful; see the notes after them."], "notes_on_the_results": {"doubts": ["With 16, 20, 22, 23, 24, 28 in the cell, atoms of the slab move by up to 1.7 Å, which the listed structures don't show. So those energies include a lifting of atoms or a rebuilding of the face, which wasn't searched for itself. They can lie several eV a cell above the lowest, so no further copy's energy is listed between such a row and the next."]}, "run_times": ["a search for a fragment's layers with the learned potential PET-MAD (104 atoms): 3,660 s on 16 vCPUs (AMD EPYC).", "anneals by molecular dynamics, and relaxations with a learned potential, and not DFT, 10 runs (73 to 100 atoms): 89 to 125 s each on one shared H100.", "relaxations with a learned potential, and not DFT, 10 runs (73 to 100 atoms): 1 to 4 s each on one shared H100.", "rev-vdW-DF2 relaxation of a slab in our DFT code, 39 runs (72 to 100 atoms): 31 to 158 s each on 16 vCPUs (AMD EPYC, Intel Xeon).", "rev-vdW-DF2 single point on a slab in our DFT code, with a search for lower electronic states, 12 runs (72 to 100 atoms): 19 to 642 s each on 16 vCPUs (AMD EPYC).", "r²SCAN+rVV10 single point on a slab in our DFT code, with a search for lower electronic states, 11 runs (72 to 100 atoms): 95 to 347 s each on 16 vCPUs (AMD EPYC).", "optB88-vdW single point on a slab in our DFT code, with a search for lower electronic states, 11 runs (72 to 100 atoms): 30 to 92 s each on 16 vCPUs (AMD EPYC).", "RPBE single point on a slab in our DFT code, with a search for lower electronic states, 11 runs (72 to 100 atoms): 38 to 83 s each on 16 vCPUs (AMD EPYC).", "rev-vdW-DF2 force constants of an adsorbate by finite differences in our DFT code, 10 runs (73 to 100 atoms): 102 to 155 s each on 16 vCPUs (AMD EPYC)."]}